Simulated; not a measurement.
{"formula": "MnPd2Au", "space_group": "P4/mmm", "property": "electric field gradients and quadrupole couplings", "method": {"name": "r²SCAN", "program": "our DFT code", "known_error": "These runs use our DFT code's usual PAW data, as the ground state did."}, "notes": ["The gradients are for atoms at rest. Vzz is the tensor's principal value of largest size. A coupling is the size of eQVzz/h, for the isotope's tabulated quadrupole moment Q (Stone, IAEA, INDC(NDS)-0833, 2021).", "Spin–orbit coupling is left out, which can move the gradients at and beside Au. In our tests it moved some heavy elements' by next to nothing, and Bi's in Bi₂Se₃ by over half.", "The gradients are those of the magnetic state, whose order, uneven filling of the orbitals or slight distortion can give a site a gradient or an asymmetry that the structure's symmetry forbids. Where it makes a site's atoms differ, the largest is given. An NQR line leaves out the hyperfine field of that order, which would split it.", "The remaining notes are on the crystal's structure and ground state.", "r²SCAN can give a metal moments that are too large, or that the real one lacks, and can choose the wrong order."], "caution": "Some of these results are doubtful; see the notes after them.", "structure": {"cell": {"a": 4.009, "c": 3.852}, "sites": [["Mn", "1a", 0, 0, 0], ["Pd", "2e", 0, 0.5, 0.5], ["Au", "1c", 0.5, 0.5, 0]], "relaxed_in": "r²SCAN", "starting_structure": "a calculated one from the Alexandria database"}, "values": {"sites": {"Mn": {"Vzz_1e21_V_per_m2": -0.34, "asymmetry": 0.0, "isotope": "55Mn", "quadrupole_coupling_size_MHz": 2.7, "highest_NQR_line_MHz": 0.811}, "Pd": {"Vzz_1e21_V_per_m2": -4.25, "asymmetry": 0.12, "isotope": "105Pd", "quadrupole_coupling_size_MHz": 67.8, "highest_NQR_line_MHz": 20.3}, "Au": {"Vzz_1e21_V_per_m2": -8.54, "asymmetry": 0.0, "Vzz_axis": "along c", "isotope": "197Au", "quadrupole_coupling_size_MHz": 113, "highest_NQR_line_MHz": 56.5}}}, "ground_state": {"method": "r²SCAN", "program": "our DFT code", "energy_above_hull_meV_per_atom": 0, "magnetic_order": "ferromagnetic"}, "notes_on_the_results": {"notes": ["By Löwdin's projections in our DFT code, Au's d orbitals hold 9.71 electrons, and dxy + dx²−y² − (dxz + dyz)/2 − dz² is −0.01, with z along the axis of Vzz. These counts move charge from anions to cations, so they compare only between sites with like neighbours, and to about 0.03 electron. A positive imbalance makes Vzz more positive, but uneven p orbitals, which aren't counted, often outweigh it.", "The gradient at Pd is what is left of large parts that cancel. In our repeats of gradients over 0.3 × 10²¹ V/m² that passed our other checks, our DFT code's and VASP's sizes differed by over a quarter at 3 of 36 sites of Pd.", "The gradient at Au is less sure than the known error says. Those of linear gold(I) were 11 to 38% too small, and those of square-planar gold(III) up to 1.9 mm/s off, most of all where the measured one is near zero.", "At Mn and Pd, a coarser mesh of k-points may change the gradient by up to a quarter, or by 0.04 × 10²¹ V/m² where it is small."]}, "run_times": {"this_property": ["Our DFT code, r²SCAN single point with electric field gradients (4 atoms, 15,680 k-points, spin-polarised): 44 s on 16 vCPUs (Intel Xeon).", "Our DFT code, r²SCAN single point with electric field gradients on a coarser k-mesh as a check (4 atoms, 6,000 k-points, spin-polarised): 2.2 min on 4 vCPUs (Intel Xeon).", "Our DFT code, r²SCAN single point (4 atoms, 3,456 k-points, spin-polarised): 77 s on 4 vCPUs (AMD EPYC).", "Together these used 26 vCPU-minutes."]}}